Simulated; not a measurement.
{"formula": "VGe2", "space_group": "Fddd", "property": "magnetic ground state among collinear orders", "method": {"name": "r²SCAN", "program": "dft", "known_error": "On metals of V to Ni other than oxides and halides in our tests, it told rightly whether a magnet has a net moment or is an antiferromagnet in 82 of 96, made strong magnets' net moments 14% too large on average, and gave moments to 13 of 22 that have no magnetic order. Its competing phases and elements may have used any of our builds. Put on one zero, their energies agreed within 0.13 meV per atom in nine of ten, but about one magnetic run in fifty ended in another state."}, "notes": ["The moments are spins alone, and a site's is that within a sphere whose radius is about 0.4 of its atom's shortest bond.", "The polarisation is averaged over about 0.1 eV.", "Moments that are too large can reverse the polarisation's sign, as they do in iron.", "In our tests r²SCAN made most magnetic metals' net moments too large, a few by over half. A weak moment can be several times too large, and even a large one may not be real."], "caution": "Some of these results are doubtful; see the notes after them.", "values": {"magnetic_order": "ferromagnetic", "kind_of_order_is_decided_in_this_method": false, "net_moment_μB_per_formula_unit": 0.18, "magnetisation_T": 0.045, "site_moments_μB": {"V": 0.15}, "spin_polarisation_at_fermi_level_percent": 1, "list_of_orders": [{"order": "parallel spins", "energy_meV_per_magnetic_atom": 0}, {"order": "no moments", "energy_meV_per_magnetic_atom": 1.5}]}, "structure": {"origin_choice": 2, "cell": {"a": 5.055, "b": 8.804, "c": 16.947}, "sites": [["V", "16g", 0.125, 0.125, 0.2525], ["Ge", "16f", 0.125, 0.2934, 0.125], ["Ge", "16g", 0.125, 0.125, 0.5422]], "relaxed_in": "r²SCAN", "starting_structure": "a calculated one from the Alexandria database"}, "ground_state": {"method": "r²SCAN", "program": "dft", "energy_above_hull_meV_per_atom": 132}, "notes_on_the_results": {"notes": ["By their coarse meshes of k-points, the list's energies can be several meV off.", "Another structure of this formula, one from the Materials Project in space group P6_222, lies 37 meV per atom below the crystal.", "The magnetic order is undecided, since the lowest states are too close to rank with confidence. The values are for one of them. DFT often gives a metal weak moments that the real one lacks, so this one's may not be real.", "No state is clearly lower than this one, of those found from 12 collinear starts. The list's distances and energies, per V, are from rougher runs with fewer k-points, on the structure relaxed from parallel spins. With the two compared states relaxed and with the full k-points, the best other state lies 1.9 meV per V higher. One rougher run, whose opposed spins are slight within the atomic spheres, ended 1.4 meV per V above parallel spins, and isn't counted among the other states."]}}